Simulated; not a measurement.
{"formula": "Ba5IrBi2", "space_group": "Pnma", "property": "band gap", "method": {"name": "HSE06, without phonons or spin–orbit coupling", "program": "dft", "known_error": "In our tests HSE06 closed several narrow gaps, of up to 0.3 eV, and an optical one of 0.75 eV. A zero can also be false where the real crystal has a lower symmetry."}, "structure": {"cell": {"a": 13.774, "b": 10.21, "c": 8.932}, "sites": [["Ba", "4c", 0.0027, 0.25, 0.0425], ["Ba", "4c", 0.1928, 0.25, 0.6246], ["Ba", "4c", 0.3015, 0.25, 0.1424], ["Ba", "8d", 0.0713, 0.5126, 0.3163], ["Ir", "4c", 0.0126, 0.25, 0.4405], ["Bi", "8d", 0.1702, 0.0053, 0.9244]], "relaxed_in": "r²SCAN+rVV10", "starting_structure": "a guess, made by putting other elements into another crystal's structure, and relaxing or resizing it with learned potentials"}, "values": {"band_gap_eV": 0.0, "band_gap_with_spin_orbit_eV": null}, "ground_state": {"method": "r²SCAN+rVV10", "program": "dft", "energy_above_hull_meV_per_atom": 0, "band_gap_eV": 0.0, "band_gap_with_spin_orbit_eV": 0.0, "magnetic_order": "none"}, "notes_on_the_results": {"notes": ["HSE06 with spin–orbit coupling wasn't run, since it would probably need more memory than a run is given here."]}, "run_times": {"this_property": ["HSE06 single point with band energies (32 atoms, 4 k-points, bands at 7 k-points): 87 s on 32 vCPUs (Intel Xeon)."]}}